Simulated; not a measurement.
{"material": "amorphous SiO₂/largely crystalline HfO₂ with an oxide layer of 50% Be and 50% Cs", "family": "dipole layers between amorphous silica and largely crystalline hafnia", "design": {"dopant": "Cs", "codopant": "Be", "share": 50}, "added_cations_1e14_per_cm2": {"Be": 3.63, "Cs": 3.63}, "method": "Learned potentials made this structure. NEP89 quenched the two films, and PET-MAD relaxed them, and then, with every mass set to 25 u, melted the middle of the stack at 5000 K, held it at 3200 K for 4.5 ps, cooled it to 1400 K in 9 ps and then to 100 K, and relaxed it. r²SCAN at 500 eV (PAW, Γ point, dipole correction) then relaxed it for up to 12 steps, towards 0.12 eV/Å. Atoms tagged 0 stayed where the potentials put them, and those tagged 2 moved as one body. The undoped stacks' and crystalline oxides' values were calculated beforehand in the DFT code, with the same PAW files. A threshold shift is the vacuum step of a blank, which is the same stack with a layer of HfO₂, less this stack's.", "check_against_measurements": "This method missed its check: for six elements, differences between mean shifts were 0.32 V off, where 0.25 was allowed and predicting no change gives 0.44. That supports a large change's direction, and not its size. The other quantities are unchecked. No measured shift was compared for Be. No measured shift was compared for Cs.", "limits": "There is no silicon channel, gate metal or fixed charge, and the layer was put at the interface by hand. The potentials have no explicit long-range electrostatics. PET-MAD's energies favour large dipoles more than r²SCAN's do, so it probably exaggerates differences between layers. The slab's free faces can set its gap. The melt's height is fixed by an assumed volume for each oxide, which the added thickness mostly repeats.", "note": "This is one small glass. Its step scatters from glass to glass by 0.6 to 1.2 V, depending on the layer, so only the mean of many is a prediction. A state's shares are as the DFT code divides it among the atoms, and another division would give other shares.", "zero_of_the_shifts": "The blank only adds HfO₂ to HfO₂, which should shift nothing, yet its vacuum step lies 0.26 ± 0.05 V from that of the stack with no layer, for an unknown cause. So the zero of these shifts is unsure by about that much, and those from the blank were mostly more negative than the measured ones.", "threshold_shift_of_all_cells_V": {"mean": -1.373, "standard_error": 0.101, "cells": 124, "mean_from_the_stack_with_no_layer": -1.105}, "r2SCAN": {"vacuum_step_hafnia_less_silica_eV": -0.5, "slab_gap_eV": 4.164, "highest_filled_state_shares": {"O": 0.9, "Si": 0.02, "Hf": 0.02, "Be": 0.02, "Cs": 0.04}, "lowest_empty_state_shares": {"O": 0.5, "Si": 0.08, "Hf": 0.3, "Be": 0.03, "Cs": 0.09}, "threshold_shift_V": -1.503, "largest_force_left_eV_per_angstrom": 0.078, "dopants": {"Be": {"effective_coordination_number": 3.13, "oxygen_bond_angstrom": 1.571, "share_of_its_oxygens_on_Si": 0.3, "share_of_its_oxygens_on_Hf": 0.7}, "Cs": {"effective_coordination_number": 7.06, "oxygen_bond_angstrom": 3.106, "share_of_its_oxygens_on_Si": 0.54, "share_of_its_oxygens_on_Hf": 0.46}}, "Si_O_Si_bridges": 46, "oxygens_on_one_Si": 4, "O_O_bonds": 0}, "structure_from_the_learned_potentials": {"cell_angstrom": [10.5, 10.5, 30.0], "elements": "O O Si O Si Si Si O O O O Si O O O O O O O Si O Si O Si O Si Si O O Si O Si O O O O O Si O O Si O Si Si O O Si O O O O Si Si O O O Si O Si O O O O O O O O Si O Si Si O Hf O O Hf O Hf O O Hf O Hf O O O O O Hf Hf O O Hf O O O O Hf O O Hf O O O O O O O Hf Hf O O O O Hf O Hf O Hf Hf O O Hf Hf Hf O O Hf O O Hf O Hf O O O O Hf O Hf O O O O O Be Be O O Cs O Cs Cs O Be Cs O Be", "tags": "01110001101101101001010101101101101111000100010111111011000110001001110122111111122221211221121121211211112212212122222112221121222221112211212111111111111111", "positions_angstrom": [[1.367, 3.552, 9.383], [1.829, 2.889, 11.803], [6.696, 5.127, 9.896], [3.572, 4.846, 12.019], [2.68, 0.043, 7.588], [1.785, 3.06, 7.886], [7.221, 2.867, 6.271], [4.363, 9.53, 13.422], [9.011, 9.8, 11.238], [1.906, 1.447, 7.819], [6.224, 10.281, 11.759], [3.552, 8.339, 12.745], [5.672, 4.278, 8.974], [0.073, 9.829, 14.39], [4.428, 7.003, 13.08], [3.459, 10.0, 8.934], [9.83, 3.356, 11.265], [0.466, 3.497, 6.961], [2.461, 7.602, 8.913], [3.27, 1.861, 14.368], [6.526, 1.433, 5.87], [0.744, 8.354, 14.491], [8.234, 2.994, 7.624], [7.548, 10.44, 10.828], [9.153, 5.465, 6.894], [4.923, 5.723, 12.231], [8.869, 2.301, 12.072], [6.089, 9.77, 7.104], [7.945, 1.516, 11.002], [5.543, 0.163, 13.265], [8.081, 5.749, 9.212], [0.013, 10.251, 10.78], [0.261, 1.264, 10.228], [5.876, 3.805, 6.484], [1.876, 1.12, 13.994], [10.304, 7.322, 13.693], [5.68, 6.087, 10.814], [0.709, 2.773, 10.637], [10.291, 7.312, 8.207], [7.688, 7.738, 7.682], [4.943, 3.433, 7.795], [9.871, 1.424, 13.023], [8.811, 6.591, 8.014], [9.366, 3.856, 6.741], [3.839, 0.305, 6.44], [3.552, 8.427, 11.108], [5.399, 0.698, 6.836], [2.906, 3.452, 14.131], [8.742, 5.563, 12.822], [6.084, 5.036, 13.184], [2.21, 8.229, 13.728], [10.138, 5.709, 13.675], [7.521, 4.532, 12.605], [5.242, 8.067, 8.894], [7.296, 4.18, 11.046], [9.882, 5.173, 15.143], [3.756, 8.474, 9.465], [8.5, 3.417, 5.352], [6.584, 8.789, 8.271], [4.538, 1.516, 13.396], [0.613, 8.145, 16.111], [1.533, 9.385, 7.291], [3.312, 3.668, 7.584], [7.314, 9.8, 9.32], [6.616, 0.175, 14.39], [0.505, 9.265, 9.684], [5.182, 1.82, 8.027], [0.605, 0.433, 13.352], [7.978, 3.091, 13.197], [2.317, 4.108, 12.765], [1.046, 8.33, 8.47], [1.03, 10.126, 12.026], [8.486, 9.603, 23.114], [4.988, 0.539, 24.641], [8.421, 4.078, 20.884], [1.545, 0.063, 19.31], [1.481, 0.09, 17.223], [5.025, 5.316, 19.495], [8.684, 6.812, 20.291], [5.004, 9.326, 21.003], [10.229, 2.724, 20.5], [10.233, 5.471, 22.832], [1.481, 4.352, 23.118], [3.236, 0.215, 22.829], [3.234, 5.462, 22.823], [1.523, 9.306, 21.005], [10.236, 0.22, 22.821], [6.613, 6.458, 18.88], [1.689, 5.232, 19.118], [6.735, 6.938, 24.214], [1.483, 0.537, 24.642], [1.373, 6.784, 20.422], [5.019, 0.032, 19.391], [1.481, 2.979, 24.592], [4.944, 4.054, 21.057], [3.342, 3.997, 18.974], [4.98, 2.981, 24.596], [8.333, 5.154, 18.9], [3.233, 2.937, 22.636], [8.542, 9.331, 20.829], [6.768, 2.636, 20.518], [8.482, 5.791, 24.648], [1.587, 1.557, 20.71], [1.567, 4.049, 20.986], [9.336, 6.488, 17.458], [10.274, 1.196, 19.094], [10.234, 8.194, 22.635], [6.734, 8.192, 22.631], [6.838, 7.864, 20.419], [10.235, 6.941, 24.22], [4.985, 5.789, 24.637], [5.074, 6.811, 20.888], [10.236, 2.944, 22.634], [8.465, 1.569, 20.674], [3.235, 6.936, 24.211], [3.235, 8.188, 22.627], [10.236, 1.687, 24.216], [6.736, 0.22, 22.824], [6.736, 1.685, 24.219], [3.237, 2.69, 20.522], [3.31, 1.221, 18.658], [8.486, 0.538, 24.642], [1.484, 9.602, 23.113], [3.235, 1.686, 24.22], [10.268, 8.016, 20.524], [4.949, 1.524, 20.739], [8.484, 8.233, 24.588], [3.274, 7.893, 20.518], [4.984, 8.23, 24.585], [8.487, 2.979, 24.59], [4.984, 4.348, 23.117], [6.736, 5.467, 22.826], [8.485, 4.354, 23.12], [6.697, 1.216, 18.868], [6.632, 9.227, 18.958], [10.312, 4.199, 19.079], [1.487, 8.231, 24.586], [4.986, 9.602, 23.113], [3.493, 1.558, 15.929], [8.429, 0.104, 19.077], [1.487, 5.79, 24.643], [9.11, 10.182, 17.255], [6.73, 2.94, 22.639], [8.252, 4.302, 17.1], [3.445, 6.505, 19.012], [9.112, 5.32, 16.444], [0.093, 9.606, 17.232], [6.544, 3.952, 19.032], [1.384, 5.899, 17.333], [10.224, 2.341, 16.195], [0.158, 9.0, 18.819], [3.704, 7.697, 16.427], [6.299, 2.589, 16.033], [3.349, 9.257, 19.05], [0.268, 6.837, 16.986], [7.667, 8.391, 15.539], [1.02, 5.064, 13.049], [2.754, 0.99, 17.129]]}, "structure_after_r2SCAN": {"cell_angstrom": [10.5, 10.5, 30.0], "elements": "O O Si O Si Si Si O O O O Si O O O O O O O Si O Si O Si O Si Si O O Si O Si O O O O O Si O O Si O Si Si O O Si O O O O Si Si O O O Si O Si O O O O O O O O Si O Si Si O Hf O O Hf O Hf O O Hf O Hf O O O O O Hf Hf O O Hf O O O O Hf O O Hf O O O O O O O Hf Hf O O O O Hf O Hf O Hf Hf O O Hf Hf Hf O O Hf O O Hf O Hf O O O O Hf O Hf O O O O O Be Be O O Cs O Cs Cs O Be Cs O Be", "tags": "01110001101101101001010101101101101111000100010111111011000110001001110122111111122221211221121121211211112212212122222112221121222221112211212111111111111111", "positions_angstrom": [[1.367, 3.552, 9.383], [2.115, 2.844, 11.716], [6.765, 5.059, 9.897], [3.893, 4.786, 12.022], [2.68, 0.043, 7.588], [1.785, 3.06, 7.886], [7.221, 2.867, 6.271], [4.488, 9.542, 13.39], [9.101, 9.714, 11.258], [1.906, 1.447, 7.819], [6.373, 10.225, 11.771], [3.783, 8.295, 12.711], [5.672, 4.278, 8.974], [0.466, 9.683, 14.488], [4.738, 7.021, 13.042], [3.459, 10.0, 8.934], [10.038, 3.266, 11.413], [0.466, 3.497, 6.961], [2.461, 7.602, 8.913], [3.58, 1.819, 14.305], [6.526, 1.433, 5.87], [1.108, 8.187, 14.523], [8.234, 2.994, 7.624], [7.669, 10.395, 10.832], [9.153, 5.465, 6.894], [5.203, 5.707, 12.25], [9.087, 2.176, 12.186], [6.089, 9.77, 7.104], [8.15, 1.448, 11.074], [5.751, 0.088, 13.284], [8.081, 5.749, 9.212], [0.107, 10.202, 10.847], [0.422, 1.21, 10.313], [5.876, 3.805, 6.484], [2.212, 1.014, 13.894], [10.558, 7.181, 13.829], [5.866, 6.086, 10.809], [0.877, 2.722, 10.683], [10.291, 7.312, 8.207], [7.688, 7.738, 7.682], [4.943, 3.433, 7.795], [10.091, 1.274, 13.124], [8.811, 6.591, 8.014], [9.366, 3.856, 6.741], [3.839, 0.305, 6.44], [3.659, 8.395, 11.091], [5.399, 0.698, 6.836], [3.123, 3.388, 14.073], [9.044, 5.474, 12.735], [6.391, 5.062, 13.186], [2.465, 8.054, 13.64], [10.456, 5.574, 13.58], [7.781, 4.477, 12.559], [5.242, 8.067, 8.894], [7.43, 4.109, 11.016], [10.33, 4.806, 14.949], [3.756, 8.474, 9.465], [8.5, 3.417, 5.352], [6.584, 8.789, 8.271], [4.859, 1.507, 13.34], [1.257, 7.917, 16.117], [1.533, 9.385, 7.291], [3.312, 3.668, 7.584], [7.314, 9.8, 9.32], [6.805, -0.038, 14.427], [0.505, 9.265, 9.684], [5.182, 1.82, 8.027], [0.878, 0.302, 13.407], [8.162, 3.035, 13.212], [2.6, 4.059, 12.689], [1.046, 8.33, 8.47], [1.154, 9.982, 12.048], [9.547, 9.191, 23.079], [6.049, 0.127, 24.606], [9.477, 3.682, 20.847], [2.567, -0.328, 19.28], [2.421, -0.315, 17.192], [6.038, 4.956, 19.474], [9.727, 6.426, 20.246], [6.059, 8.929, 20.95], [11.272, 2.358, 20.469], [11.294, 5.059, 22.798], [2.542, 3.94, 23.083], [4.297, -0.197, 22.794], [4.295, 5.051, 22.788], [2.566, 8.911, 20.96], [11.297, -0.192, 22.786], [7.629, 6.088, 18.871], [2.702, 4.891, 19.063], [7.797, 6.527, 24.18], [2.545, 0.125, 24.607], [2.407, 6.4, 20.393], [6.043, -0.345, 19.351], [2.542, 2.567, 24.557], [5.964, 3.661, 21.019], [4.356, 3.639, 18.907], [6.042, 2.569, 24.561], [9.326, 4.761, 18.88], [4.294, 2.525, 22.601], [9.576, 8.931, 20.83], [7.785, 2.244, 20.498], [9.544, 5.379, 24.613], [2.656, 1.161, 20.673], [2.61, 3.674, 20.927], [10.129, 6.13, 17.361], [11.31, 0.829, 19.102], [11.295, 7.782, 22.6], [7.796, 7.78, 22.596], [7.864, 7.483, 20.393], [11.296, 6.529, 24.185], [6.046, 5.378, 24.602], [6.092, 6.421, 20.869], [11.297, 2.532, 22.599], [9.497, 1.191, 20.662], [4.297, 6.524, 24.176], [4.296, 7.776, 22.592], [11.297, 1.275, 24.181], [7.798, -0.192, 22.789], [7.797, 1.273, 24.184], [4.265, 2.332, 20.472], [4.308, 0.852, 18.536], [9.547, 0.126, 24.607], [2.546, 9.19, 23.078], [4.296, 1.274, 24.185], [11.294, 7.623, 20.512], [5.951, 1.13, 20.687], [9.545, 7.821, 24.553], [4.305, 7.512, 20.479], [6.045, 7.819, 24.55], [9.548, 2.567, 24.555], [6.045, 3.936, 23.082], [7.797, 5.055, 22.791], [9.546, 3.942, 23.085], [7.718, 0.85, 18.851], [7.675, 8.858, 18.934], [11.342, 3.828, 19.021], [2.548, 7.819, 24.551], [6.047, 9.19, 23.078], [3.899, 1.548, 15.847], [9.447, -0.265, 19.105], [2.548, 5.378, 24.608], [10.042, 9.905, 17.257], [7.791, 2.529, 22.604], [9.142, 3.885, 17.105], [4.469, 6.154, 18.947], [9.827, 4.98, 16.363], [0.992, 9.279, 17.226], [7.552, 3.583, 19.049], [2.227, 5.734, 17.376], [11.15, 2.112, 16.359], [1.107, 8.636, 18.8], [4.319, 7.49, 16.319], [6.902, 2.353, 16.147], [4.37, 8.892, 19.023], [1.04, 6.584, 17.015], [8.215, 8.317, 15.742], [1.347, 5.086, 12.844], [3.583, 0.71, 17.076]]}, "run_times": ["melt and quench of 2 cells with the learned potential PET-MAD, 64 runs (158 atoms): 2,095 to 4,221 s each on 4 vCPUs (AMD EPYC, Intel Xeon).", "r²SCAN relaxation, 125 runs (158 atoms): 93 to 1,151 s each on 16 vCPUs (AMD EPYC, Intel Xeon).", "HSE06 single point, 4 runs (158 atoms): 336 to 896 s each on 16 vCPUs (AMD EPYC, Intel Xeon)."]}